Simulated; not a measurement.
{"formula": "CaTi(PO4)2", "space_group": "P-3m1", "property": "refractive index and optical absorption", "method": {"name": "r²SCAN by independent particles, moved to HSE06's gap, without excitons, local fields, phonons or spin–orbit coupling", "program": "dft", "known_error": "In our tests on 54 crystals with direct gaps over 1.2 eV, it missed the refractive index measured below the gap by 3% on average, while Abbe numbers were about a quarter too high, and absorption near the edge was often only half the measured."}, "notes": ["The onsets share the error of HSE06's gap. In our tests on 25 oxides of early transition metals to which it gave 2 to 4 eV, HSE06 missed the measured gap, mostly an edge of absorption, by 0.4 eV on average, and was usually too wide.", "Coordinates of k are in the reciprocal axes of the conventional cell.", "The remaining notes are on the crystal's structure and ground state.", "The gap in r²SCAN is typically 20 to 30% too narrow, by our tests."], "caution": "The crystal's structure or ground state is in some doubt; see the notes after the results.", "values": {"refractive_index_at_long_wavelengths": 1.84, "electronic_permittivity": 3.4, "refractive_index_at_589_nm": 1.9, "refractive_index_at_589_nm_by_polarisation": {"across c": 1.89, "along c": 1.91}, "birefringence_at_long_wavelengths": 0.026, "birefringence_at_589_nm": 0.023, "abbe_number": 21, "onset_of_direct_absorption_at_1_per_μm_eV": 3.92, "onset_above_band_gap_eV": 0.18, "onset_of_direct_absorption_at_10_per_μm_eV": 4.24, "direct_absorption_at_589_nm_per_μm": 0, "efficiency_of_an_ideal_solar_cell_0.5_μm_thick_by_direct_absorption_percent": 0.1}, "structure": {"cell": {"a": 5.109, "c": 6.492}, "sites": [["Ca", "1a", 0, 0, 0], ["Ti", "1b", 0, 0, 0.5], ["P", "2d", "1/3", "2/3", 0.2302], ["O", "2d", "1/3", "2/3", -0.0004], ["O", "6i", 0.1701, 0.8299, 0.3147]], "relaxed_in": "r²SCAN", "starting_structure": "a calculated one from the Alexandria database"}, "ground_state": {"method": "r²SCAN", "program": "dft", "energy_above_hull_meV_per_atom": 54, "magnetic_order": "none"}, "notes_on_the_results": {"notes": ["Every transition is moved up by 1.22 eV, which makes the least direct gap 3.92 eV, as in HSE06. The band gap in HSE06 is 3.74 eV, and without phonons nothing is absorbed between the two.", "The transition across r²SCAN's least direct gap, at a point near k = (0.04, 0, 0), is weak: its Kane energy 2|p|²/m is 0.26 eV, as a mean over polarisations (0.39 across c and 0.00 along c). The first transition at that point whose mean Kane energy is 1 eV or more lies 0.79 eV higher.", "Some polarisation reaches 1 per μm at 3.92 eV, and at 4.05 eV all of them do, a spread of 0.13 eV. By axis, it is first reached at 3.92 eV across c and 4.05 eV along c.", "Up to 11 eV, the mean ε₂, smoothed by 0.1 eV, has peaks of 4.6 at 5.1 eV, 2.7 at 7.0 eV and 3.0 at 8.8 eV.", "The remaining notes are on the crystal's structure and ground state.", "Another structure of this formula, one built by analogy with a form of CaGeP₂O₈, in space group C2/c, lies 49 meV per atom below the crystal."]}, "run_times": {"this_property": ["HSE06 single point with band energies (12 atoms, 100 k-points, bands at 5 k-points): 17 s on 16 vCPUs (Intel Xeon).", "r²SCAN single point with independent-particle optics (12 atoms, 144 k-points, 84 bands, k·p interpolation between the k-points): 50 s on 4 vCPUs (Intel Xeon).", "r²SCAN single point with independent-particle optics (12 atoms, 144 k-points, 1 k-point for the optics, 29 empty bands): 13 s on 4 vCPUs (Intel Xeon).", "Together these used 8.7 vCPU-minutes."]}}